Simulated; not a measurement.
{"formula": "Be2Si2As3P", "space_group": "C2", "property": "point defect", "of": {"defect": "Al on Si's site"}, "method": {"name": "r²SCAN supercell at one k-point, searched from several starting structures in PBEsol, corrected for its size, and set against HSE06's band edges", "program": "VASP 6.6.1, with our DFT code for the band edges and the permittivity, and pydefect 0.10.1 for the correction", "known_error": "Twenty-four acceptors' levels were 0.26 eV from measured ones on average, and mostly too deep; formation energies were 0.5 eV off for Schottky and Frenkel pairs, nearly all in halides, and a like calculation of neutral oxygen vacancies was 0.8 eV off."}, "notes": ["Charges from +1 to −1 were calculated, in a supercell of 48 atoms whose images lie 9.9 Å apart. There, at one mean-value k-point, away from Γ, VASP relaxed eight defect structures with PBEsol, and then, with r²SCAN, the best at each charge that the defect held. A relaxation stops, often at its first step in the second functional, once it is predicted to gain under 4 meV more in the first or 8 meV in the second, and that gain is counted. One that runs out of steps may have up to 50 meV left. The size correction (after Kumagai and Oba) uses a static permittivity of 10.3 to 10.7 by axis.", "Only the nearest neighbours are listed, so longer bonds may be left out.", "The remaining notes are on the crystal's structure and ground state.", "The gap in r²SCAN is typically 20 to 30% too narrow, by our tests."], "structure": {"cell": {"a": 11.766, "b": 5.283, "c": 5.275, "beta": 116.52}, "sites": [["Be", "4c", 0.1219, 0, 0.8638], ["Si", "4c", 0.1232, 0.5138, 0.379], ["As", "2a", 0, 0.2419, 0], ["As", "4c", 0.25, 0.2577, 0.7682], ["P", "2b", 0, 0.7697, 0.5]], "relaxed_in": "r²SCAN", "starting_structure": "a calculated one from the Open Quantum Materials Database"}, "values": {"host_band_gap_eV": 1.6, "stable_charges": [0, -1], "transition_levels": [{"charges": "0/-1", "above_valence_band_eV": 0.05, "below_conduction_band_eV": 1.56, "kind": "shallow acceptor"}], "formation_energy_with_fermi_level_at_valence_band_top_eV": {"0": 0.88, "-1": 0.93}, "formation_energy_with_fermi_level_in_mid_gap_eV": 0.12, "growth_for_these_energies": {"favours_the_defect": "most", "chemical_potentials_from_elements_at_0_K_eV": {"Al": -0.97, "Si": -0.47}, "in_equilibrium_with": ["solid BeSiAs₂ from the Materials Project", "solid BeSiP₂ from the Materials Project", "solid AlAs from the Materials Project", "solid BeAs₂ (structure by analogy)", "solid Be₃P₂ (structure by analogy)"]}}, "ground_state": {"method": "r²SCAN", "program": "our DFT code", "energy_above_hull_meV_per_atom": 4, "magnetic_order": "none"}, "notes_on_the_results": {"notes": ["Aligned by the mean electrostatic potential, HSE06's valence-band top lies 0.26 eV below r²SCAN's, and its conduction-band bottom 0.09 eV above r²SCAN's, whose gap is 1.25 eV with the supercell's settings. Unless it is said below, a deep level stays put while those edges move, so its depth changes by that edge's shift.", "The level (0/−1) is shallow: no deeper state of its hole was found by a search that began in PBEsol, and a hydrogen-like model with a calculated band mass of 0.37 free-electron masses binds it by roughly 0.047 eV.", "At a charge of −1, it has 1 P at 2.34 Å and 3 As at 2.41 Å, where Si had 1 P at 2.27 Å and 3 As at 2.35 Å.", "These energies put the crystal 4 meV per atom above its competing phases of other formulas, which is within the functional's error, so it is taken as level with them, which narrows the chemical potentials' range or fixes them.", "With the Fermi level less than 0.68 eV below the conduction-band bottom its energy is below zero, so it would form until it had pushed the Fermi level back."]}, "run_times": {"this_property": ["Our DFT code, r²SCAN single point (8 atoms, 60 k-points): 9 s on 4 vCPUs (AMD EPYC).", "Our DFT code, HSE06 single point with band energies, 2 runs (8 atoms, 5×5×5 k-mesh, bands at 1 k-point): 63 to 67 s each on 16 vCPUs (AMD EPYC).", "Our DFT code, r²SCAN single point with band energies (8 atoms, 128 k-points, bands at 4 k-points): 13 s on 4 vCPUs (AMD EPYC).", "Our DFT code, r²SCAN DFPT Γ-point phonons, permittivity and Born charges with their ground state (8 atoms, 147 k-points, 9×9×9 k-mesh for the density and further k-points of its own for the field's response): 96 s on 16 vCPUs (AMD EPYC).", "pydefect, finite-size charge corrections, 7 runs: 2 s each on 4 vCPUs, summing to 14 s.", "Its runs, timed or not, include those on the perfect crystal, and any on an element, but not those behind its hull of competing phases."]}}